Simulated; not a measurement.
{"formula": "Mg3Pd4", "space_group": "R-3", "property": "electric field gradients and quadrupole couplings", "method": {"name": "r²SCAN", "program": "our DFT code", "known_error": "In our tests on 74 crystals, 83 quadrupole couplings of various elements lay typically 10% from the measured ones, and within 25% four times in five, though small ones can be far off."}, "notes": ["The gradients are for atoms at rest. Vzz is the tensor's principal value of largest size. A coupling is the size of eQVzz/h, for the isotope's tabulated quadrupole moment Q (Stone, IAEA, INDC(NDS)-0833, 2021). A site's number counts its element's sites in the structure's order."], "caution": "Some of these results are doubtful; see the notes after them.", "values": {"sites": {"Mg": {"Vzz_1e21_V_per_m2": -0.26, "asymmetry": 0.13, "Vzz_axis": "towards a neighbouring Pd", "isotope": "25Mg", "quadrupole_coupling_size_MHz": 1.27, "highest_NQR_line_MHz": 0.38}, "Pd1": {"Vzz_1e21_V_per_m2": -9.2, "asymmetry": 0.0, "isotope": "105Pd", "quadrupole_coupling_size_MHz": 147, "highest_NQR_line_MHz": 44.1}, "Pd2": {"Vzz_1e21_V_per_m2": -1.32, "asymmetry": 0.0, "isotope": "105Pd", "quadrupole_coupling_size_MHz": 21.1, "highest_NQR_line_MHz": 6.34}, "Pd3": {"Vzz_1e21_V_per_m2": -4.2, "asymmetry": 0.25, "isotope": "105Pd", "quadrupole_coupling_size_MHz": 67.1, "highest_NQR_line_MHz": 19.9}}}, "structure": {"cell": {"a": 11.734, "c": 5.453}, "sites": [["Mg", "18f", 0.0461, 0.2314, 0.1792], ["Pd", "3a", 0, 0, 0], ["Pd", "3b", 0, 0, 0.5], ["Pd", "18f", 0.0486, 0.2442, 0.6718]], "relaxed_in": "r²SCAN", "starting_structure": "a calculated one from the Alexandria database"}, "ground_state": {"method": "r²SCAN", "program": "our DFT code", "energy_above_hull_meV_per_atom": 8, "magnetic_order": "none"}, "notes_on_the_results": {"notes": ["Among the atoms of Mg, Vzz lies along 3 different directions.", "The gradient at Pd1, Pd2 and Pd3 is what is left of large parts that cancel. In our repeats of gradients over 0.3 × 10²¹ V/m² that passed our other checks, our DFT code's and VASP's sizes differed by over a quarter at 3 of 36 sites of Pd and 12 of 55 of Pt.", "At Pd1, Pd2 and Pd3, a coarser mesh of k-points may change the gradient by up to a quarter, or by 0.04 × 10²¹ V/m² where it is small."]}, "run_times": {"this_property": ["Our DFT code, r²SCAN single point with electric field gradients, 2 runs (14 atoms): 10 s (490 k-points) and 21 s (1,080 k-points) on 16 vCPUs (AMD EPYC)."]}}